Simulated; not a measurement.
{"formula": "C11H13BrO2Se", "space_group": "Cc", "property": "refractive index and optical absorption", "method": {"name": "r²SCAN+rVV10 by independent particles, moved to HSE06's gap, without excitons, local fields, phonons or spin–orbit coupling", "program": "dft", "known_error": "In our tests on three crystals of molecules or rare-gas atoms the refractive index was 6 to 9% too high, partly because their relaxed cells are denser than the measured ones."}, "notes": ["Local fields, which are strong in a molecule or a molecular ion, would lower the index most along its bonds, and can halve the birefringence, though they hardly changed a carbonate's.", "The onsets rest on HSE06's gap, which is too narrow in such crystals, and leave out excitons, which lower a real edge and so take back much of that error, or reverse it. In our two tests, that gap lay 0.3 and 0.4 eV above the measured edge of absorption.", "Coordinates of k are in the reciprocal axes of the conventional cell.", "The remaining notes are on the crystal's structure and ground state.", "In a crystal of molecules, the gap in r²SCAN+rVV10 was typically 35 to 45% narrower than by G₀W₀ in our tests."], "structure": {"cell": {"a": 9.213, "b": 16.884, "c": 8.385, "beta": 118.94}, "sites": [["C", "4a", 0, 0.0603, 0], ["C", "4a", 0.0155, 0.4115, 0.7453], ["C", "4a", 0.0802, 0.3866, 0.6346], ["C", "4a", 0.1388, 0.4208, 0.9439], ["C", "4a", 0.2451, 0.0793, 0.9788], ["C", "4a", 0.2556, 0.2807, 0.0236], ["C", "4a", 0.2724, 0.1316, 0.5729], ["C", "4a", 0.2852, 0.3654, 0.992], ["C", "4a", 0.3142, 0.1028, 0.8681], ["C", "4a", 0.3464, 0.0721, 0.166], ["C", "4a", 0.4824, 0.1201, 0.9464], ["H", "4a", 0.0349, 0.3592, 0.3631], ["H", "4a", 0.0265, 0.113, 0.0856], ["H", "4a", 0.039, 0.007, 0.0839], ["H", "4a", 0.084, 0.4082, 0.0314], ["H", "4a", 0.1396, 0.2566, 0.9162], ["H", "4a", 0.169, 0.1308, 0.4347], ["H", "4a", 0.183, 0.4821, 0.9721], ["H", "4a", 0.294, 0.0539, 0.2512], ["H", "4a", 0.3268, 0.1908, 0.6067], ["H", "4a", 0.3592, 0.2421, 0.0499], ["H", "4a", 0.366, 0.0886, 0.5845], ["H", "4a", 0.4011, 0.3875, 0.1031], ["H", "4a", 0.3678, 0.4426, 0.4045], ["O", "4a", 0.0789, 0.0667, 0.89], ["O", "4a", 0.2052, 0.1097, 0.6878], ["Se", "4a", 0.3114, 0.363, 0.7696], ["Br", "4a", 0.2357, 0.2711, 0.2498]], "relaxed_in": "r²SCAN+rVV10", "starting_structure": "a measured one from the Crystallography Open Database"}, "values": {"refractive_index_at_long_wavelengths": 1.8, "electronic_permittivity": 3.23, "refractive_index_at_589_nm": 1.84, "refractive_index_at_589_nm_by_polarisation": {"along b": 1.64, "at 13° from a": 1.91, "at 16° from c": 1.97}, "birefringence_at_long_wavelengths": 0.295, "birefringence_at_589_nm": 0.331, "abbe_number": 22, "onset_of_direct_absorption_at_1_per_μm_eV": 3.86, "onset_above_band_gap_eV": 0.08, "onset_of_direct_absorption_at_10_per_μm_eV": 4.45, "direct_absorption_at_589_nm_per_μm": 0, "efficiency_of_an_ideal_solar_cell_0.5_μm_thick_by_direct_absorption_percent": 0.1}, "ground_state": {"method": "r²SCAN+rVV10", "program": "dft", "energy_above_hull_meV_per_atom": 211, "magnetic_order": "none"}, "notes_on_the_results": {"notes": ["Every transition is moved up by 0.85 eV, which makes the least direct gap 3.84 eV, as in HSE06. The band gap in HSE06 is 3.78 eV, and without phonons nothing is absorbed between the two.", "The transition across r²SCAN+rVV10's least direct gap, at a point near k = (0.61, 0.04, −0.51), is weak: its Kane energy 2|p|²/m is 0.08 eV, as a mean over polarisations. The first transition at that point whose mean Kane energy is 1 eV or more lies 0.77 eV higher.", "Some polarisation reaches 1 per μm at 3.84 eV, and at 3.95 eV all of them do, a spread of 0.11 eV. The first polarisation lies at 49° from c and the last at 6° from a, 76° apart.", "Up to 11 eV, the mean ε₂, smoothed by 0.1 eV, has 7 peaks, of which the lowest in energy and the most prominent are 2.7 at 4.6 eV, 2.9 at 5.1 eV, 2.4 at 6.1 eV and 2.5 at 6.9 eV.", "The remaining notes are on the crystal's structure and ground state.", "Its volume ends 6% smaller than in the measured structure from which it began. The calculation leaves out thermal and zero-point expansion."]}, "run_times": {"this_property": ["HSE06 single point with band energies (56 atoms, 20 k-points, bands at 4 k-points): 57 s on 32 vCPUs (Intel Xeon).", "r²SCAN+rVV10 single point with independent-particle optics (56 atoms, 36 k-points, 229 bands, k·p interpolation between the k-points): 76 s on 16 vCPUs (Intel Xeon).", "r²SCAN+rVV10 single point with independent-particle optics (56 atoms, 36 k-points, 1 k-point for the optics, 79 empty bands): 82 s on 16 vCPUs (Intel Xeon).", "Together these used 73 vCPU-minutes."]}}